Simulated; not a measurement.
{"formula": "SeO2", "space_group": "Pmc2_1", "property": "thermal expansion", "method": {"name": "the quasi-harmonic approximation to first order (Grüneisen's relation), by finite displacements in r²SCAN+rVV10", "program": "The DFT code for the forces and stresses, with our own scripts for the phonons and their sums", "known_error": "In our test of r²SCAN on 31 insulators without moments, mostly simple and all bonded in three dimensions, the mean coefficient near 300 K was typically 9% from the measured one, and nine in ten were within 20%, while urea, our one molecular crystal, was 13 and 17 × 10⁻⁶/K off along its axes (COD 1008785 and COD 1008786)."}, "notes": ["The phonons are frozen waves at 3 special wavevectors, in supercells of up to 48 atoms, with the crystal pulled and pushed by up to 0.8%.", "The modes and the stiffness are kept as at 0 K, so above 300 K a real crystal's coefficient usually rises further than these do.", "The listed modes are at the volume of 0 K, and their Grüneisen parameters are for pressure from all sides. A single mode's is less sure than a group's, above all at a low frequency.", "Left out are defects, melting and other changes of phase, and any anharmonicity beyond the modes' shift with strain.", "A mean coefficient is over the directions, and at one temperature unless a range is named. The bulk moduli are Reuss's bound. Those at 0 and 300 K are the static lattice's at those temperatures' volumes, so they have only the softening that comes from swelling. The modes are grouped by frequency, and their Grüneisen parameters are weighted by heat capacity. Those, the thermal pressures and any compliances are at the volume of 0 K with zero-point motion, and the mean coefficient is the thermal pressure over three times the modulus there.", "Wavevectors q are in the reciprocal axes of the conventional cell.", "The remaining notes are on the crystal's structure and ground state.", "The gap in r²SCAN+rVV10 is typically 20 to 30% too narrow, by our tests."], "caution": "Some of these results are doubtful; see the notes after them.", "values": {"mean_linear_expansion_at_300_K_1e-6_per_K": 29, "expansion_by_axis_at_300_K_1e-6_per_K": {"a": 15.7, "b": 8.8, "c": 63}, "thermal_pressure_by_axis_at_300_K_MPa_per_K": {"a": 2.8, "b": 2.0, "c": 2.1}, "compliances_at_0_K_per_TPa": {"S11": 7.19, "S22": 28.6, "S33": 49.7, "S12": -1.49, "S13": -0.72, "S23": -20.3}, "mean_linear_expansion_by_temperature_1e-6_per_K": {"100 K": 21, "200 K": 27, "300 K": 29, "400 K": null, "500 K": null, "700 K": null, "1000 K": null, "1300 K": null}, "mean_linear_expansion_from_300_to_1000_K_1e-6_per_K": null, "fully_quasi_harmonic_expansion_at_300_K_1e-6_per_K": null, "mean_gruneisen_parameter_at_300_K": 0.98, "mean_frequency_by_third_of_the_modes_cm-1": {"lowest": 110, "middle": 275, "highest": 702}, "gruneisen_parameter_by_third_of_the_modes": {"lowest": 1.7, "middle": 0.5, "highest": 0.2}, "part_of_mean_expansion_by_third_of_the_modes_1e-6_per_K": {"lowest": 22.3, "middle": 5.9, "highest": 1.1}, "thermal_pressure_at_300_K_MPa_per_K": 2.2, "zero_point_swelling_percent_of_volume": 1.06, "volume_at_300_K_Å3_per_atom": 14.35, "density_at_300_K_g_per_cm3": 4.28, "static_bulk_modulus_GPa": 26, "bulk_modulus_at_0_K_GPa": 25, "bulk_modulus_at_300_K_GPa": 21, "heat_capacity_at_constant_pressure_at_300_K_J_per_K_mol_atoms": 19.4, "specific_heat_at_300_K_J_per_g_K": 0.524, "calculated_wavevectors": [{"at": "q = (1/4, 0, 1/4)", "percent_of_zone": 25.0, "modes_as_cm-1_and_gruneisen_parameter": [[38, 2.4], [43, 2.2], [61, 2.6], [66, 1.3], [75, 1.6], [83, 2.9], [110, 1.9], [129, 1.6], [160, 1.2], [167, 1.3], [174, 1.2], [181, 1.12], [194, 1.02], [194, 0.57], [244, 0.64], [255, 0.5], [264, 0.45], [264, 0.45], [284, 0.46], [285, 0.67], [310, 0.42], [337, 0.25], [349, 0.41], [352, 0.61], [524, 0.3], [524, 0.32], [550, 0.24], [561, 0.23], [591, 0.32], [640, 0.21], [689, 0.09], [705, 0.16], [900, -0.1], [915, -0.08], [917, -0.08], [923, -0.09]]}, {"at": "q = (1/4, 1/4, 1/4)", "percent_of_zone": 50.0, "modes_as_cm-1_and_gruneisen_parameter": [[47, 2.3], [58, 1.9], [63, 1.8], [70, 1.6], [84, 2.2], [95, 2.3], [112, 1.9], [131, 1.6], [155, 1.3], [160, 1.3], [173, 1.18], [177, 1.1], [189, 0.55], [191, 0.8], [247, 0.52], [252, 0.36], [261, 0.47], [265, 0.51], [278, 0.37], [286, 0.51], [314, 0.5], [327, 0.39], [336, 0.54], [343, 0.57], [523, 0.31], [524, 0.3], [548, 0.28], [558, 0.22], [586, 0.31], [595, 0.28], [693, 0.14], [717, 0.15], [900, -0.1], [915, -0.08], [929, -0.1], [937, -0.06]]}, {"at": "q = (1/4, 1/2, 1/4)", "percent_of_zone": 25.0, "modes_as_cm-1_and_gruneisen_parameter": [[50, 1.7], [50, 2.8], [72, 1.8], [74, 2.1], [94, 1.9], [111, 2.0], [114, 1.7], [130, 1.6], [152, 1.5], [154, 1.3], [168, 1.2], [171, 1.06], [188, 0.56], [191, 0.84], [247, 0.21], [248, 0.37], [257, 0.47], [262, 0.46], [288, 0.48], [295, 0.47], [311, 0.49], [314, 0.55], [329, 0.65], [336, 0.47], [524, 0.31], [526, 0.31], [543, 0.32], [548, 0.24], [583, 0.3], [587, 0.31], [694, 0.13], [715, 0.16], [903, -0.08], [913, -0.1], [935, -0.09], [943, -0.05]]}]}, "measured": ["Measured on SeO2 (downeyite, P42/mbc): density 4.161 g/cm³ (X-ray).", "Measured on SeO2 (selenolite, P42/mbc): density 4.162 g/cm³.", "Measured on SeO2 (downeyite, P42/mbc): density 4.15 g/cm³.", "Measured on SeO2 (P42/mbc): heat capacity 58.23 J/(mol K) (298.15 K, low-temperature calorimetry).", "Measured on SeO2 (P42/mbc): heat capacity 13.937 cal/(mol K) (298 K).", "Measured on SeO2 (P42/mbc): heat capacity 58.23 J/(mol K), or 19.41 J/(K·mol of atoms) (298.15 K, low-temperature calorimetry).", "Measured on SeO2 (P42/mbc): volume 14.58 Å³/atom (139 K, diffraction).", "Measured on SeO2 (P42/mbc): volume 14.65 Å³/atom (173 K, diffraction)."], "structure": {"cell": {"a": 5.082, "b": 4.487, "c": 7.329}, "sites": [["Se", "2a", 0, 0.1265, 0], ["Se", "2b", 0.5, 0.2542, 0.3788], ["O", "2a", 0, 0.2679, 0.205], ["O", "2b", 0.5, 0.3906, 0.9222], ["O", "4c", 0.2506, 0.1493, 0.5427]], "relaxed_in": "r²SCAN+rVV10", "starting_structure": "a calculated one from the Materials Project"}, "ground_state": {"method": "r²SCAN+rVV10", "program": "dft", "energy_above_hull_meV_per_atom": 0, "magnetic_order": "none"}, "notes_on_the_results": {"notes": ["As a check, a set that samples the zone more coarsely (4 special wavevectors, in supercells of up to 24 atoms) gives a mean coefficient of 31.4 × 10⁻⁶/K and a mean Grüneisen parameter of 1.04, both at 300 K. Along an axis the two sets' coefficients differ by up to 10.8 × 10⁻⁶/K. Both sets were chosen from the lattice alone, since none of the learned potentials could guide the choice. Both may miss the long waves that move whole chains or molecules.", "By 400 K its length along an axis has changed by over 1.7%, beyond which this first-order theory isn't trusted. At face value, and if the crystal stays solid, its mean coefficients in 10⁻⁶/K are 30.1 at 400 K, 30.6 at 500 K, 31.0 at 700 K, 31.2 at 1000 K, 31.2 at 1300 K and an average of 30.7 from 300 to 1000 K, none of which is counted as a result.", "The full quasi-harmonic approximation, which lets the crystal soften as it swells, gives 38.5 × 10⁻⁶/K, which differs by over 15%, and so isn't counted as a result. In our test on alkali halides it was 30 to 60% above measurement in PBEsol, and 10 to 25% in r²SCAN, while the first-order value was within 10% in both. Here the full approximation takes each frequency as a straight line in the strain. In our test on seven cubic crystals, a fifth to a third of its rise over the first-order value came from that simplification.", "In the coarser set of wavevectors, the Grüneisen parameters of the groups of modes differ by up to 0.14, and their mean frequencies by up to 2%.", "Modes with a negative Grüneisen parameter cancel under 1% of what the rest adds to the mean coefficient. In the coarser set that share is 0%.", "In DFT the crystal has no imaginary mode at the wavevectors that were calculated for these numbers, at the volume that it has at rest. But in the learned potentials PET-OMAD and PET-MAD, which relax the structure in place of DFT, the crystal has imaginary modes of 55i and 39i cm⁻¹ at rest or under a slight strain. None of the distortions that DFT tried, which a separate search in learned potentials chose and which were frozen in with nothing relaxed, lowers its energy by as much as 0.3 meV per atom. If it has a very soft mode after all, so few wavevectors miss what that adds.", "A separate calculation of its harmonic spectrum, by frozen waves, found no imaginary mode at its own wavevectors."]}, "run_times": {"this_property": ["The learned potential PET-OMAD, relaxation, and quasi-harmonic phonons in supercells (12-atom unit cell): 79 s on 4 vCPUs (Intel Xeon).", "The learned potential PET-MAD, relaxation, and quasi-harmonic phonons in supercells (12-atom unit cell): 2.0 min on 4 vCPUs (Intel Xeon).", "The learned potential PET-OMat, relaxation (12 atoms): 14 s on 4 vCPUs (AMD EPYC).", "The learned potential PET-MAD, search for soft phonons and shears in small supercells, with nothing relaxed (12-atom unit cell, 8 irreducible q-points): 53 s on 4 vCPUs (AMD EPYC).", "The learned potential PET-OMat, search for soft phonons and shears in small supercells, with nothing relaxed (12-atom unit cell, 8 irreducible q-points): 40 s on 4 vCPUs (AMD EPYC).", "r²SCAN+rVV10 single point, 680 runs: from 5 s (24 atoms, 32 k-points) to 56 s (48 atoms, 18 k-points) on 16 vCPUs, summing to 3.5 h.", "r²SCAN+rVV10 single point, 36 runs (12 atoms, 144 k-points): 13 to 34 s each on 4 vCPUs, summing to 14 min.", "Together these used 58 vCPU-hours."]}}